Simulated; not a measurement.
{"formula": "TlGaTe2", "space_group": "I4/mcm", "property": "sound speeds, the Debye temperature, and rough estimates of the thermal conductivity", "method": {"name": "Christoffel's equation for sound, starting from the crystal as relaxed in BLYP", "program": "dft", "in_general": "The elastic constants, from strained cells in the ground state's own method, give the speeds and the Debye temperature. Cahill's model gives the conductivity of a glass, and Slack's formula a rough one for the crystal, with no scattering calculated and the anharmonicity guessed from Poisson's ratio. In our test on 51 measured crystals, with r²SCAN's elastic constants, Slack's was typically off by a factor of 2.6, either way. The ground state's own program gives the stresses. Our own scripts fit the elastic constants to them, and apply the published formulas."}, "caution": "Some of these results are doubtful; see the notes after them.", "values": {"longitudinal_sound_speed_of_a_polycrystal_in_km/s": null, "shear_sound_speed_of_a_polycrystal_in_km/s": null, "Debye_mean_of_the_sound_speeds_in_km/s": null, "highest_sound_speed_in_any_direction_in_km/s": null, "lowest_sound_speed_in_any_direction_in_km/s": null, "acoustic_impedance_of_a_polycrystal_in_MRayl": null, "Debye_temperature_from_the_elastic_constants_in_K": null, "least_lattice_thermal_conductivity_at_300_K_by_Cahill's_model_in_W/(m_K)": null, "lattice_thermal_conductivity_at_300_K_by_Slack's_formula_in_W/(m_K)": null}, "structure": {"cell": {"a": 9.072, "c": 7.148}, "sites": [["Tl", "4a", 0, 0, 0.25], ["Ga", "4b", 0, 0.5, 0.25], ["Te", "8h", 0.1605, 0.6605, 0]], "relaxed_in": "BLYP", "starting_structure": "a measured one from the Crystallography Open Database"}, "notes_on_the_results": {"notes": ["Sound, from the elastic constants by the DFT code's BLYP: there are no speeds to give.", "Stiffness: a strain of about 1% moves atoms by up to 0.37 Å, too far for the stresses to be taken as linear in it, so there are no reliable elastic constants. The crystal is very soft along that motion, or unstable. Atoms of the site Tl move furthest, one of them roughly along b, under the strain ε₂ = −1%, ε₅ = +1.5% (x along a and y in the plane of a and b).", "A linear fit to the stresses all the same gives, in GPa, C₁₁ = 47.0, C₁₂ = 33.9, C₁₃ = 7.9, C₃₃ = 47.1, C₄₄ = 2.8, C₆₆ = 7.0 (atoms relaxed under strains of about 1%, x along a and y in the plane of a and b). Hill's mean of those gives a bulk modulus of 26.2 GPa and a shear modulus of 6.6 GPa. These numbers may be far off, and don't count as results."]}, "run_times": {"this_calculation": ["BLYP relaxation in a fixed cell for the elastic constants, 4 runs (8 atoms, 192 k-points): from 9 s (3 steps) to 16 s (8 steps) on 16 vCPUs (AMD EPYC), summing to 46 s."]}}